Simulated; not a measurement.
{"material": "amorphous Si₄₅C₂₂H₂₂N₁₁ at 2.372 g/cm³", "nominal_atomic_percent": {"C": 22.0, "H": 22.0, "N": 11.0, "Si": 45.0}, "how_its_cells_were_made": "Learned potentials (NEPs) cooled 6 melts of about 118 atoms (starting temperature 3300 to 4000 K) at 8 to 29 K/ps, at the stated density. Of several coolings of each, the amorphous one of lowest energy was annealed by the learned potential PET-MAD. The amorphous ones were 1 from NEP89 and 5 from the NEP fitted to PBEsol. VASP, in r²SCAN+rVV10 without spin, then relaxed each glass's atoms at 0 K. Springs hindered gas molecules from forming while it was hot. The density is an input. So fast a quench leaves far more dangling bonds than a real film has, and the composition may really crystallise or unmix.", "cell": "Number 1 of 6. One cell's values scatter about the glass's.", "atoms_in_the_cell": {"C": 25, "H": 25, "N": 13, "Si": 52}, "structure": {"method": "A learned potential's quench, last relaxed in r²SCAN+rVV10 by our DFT code.", "cubic_cell_side_angstrom": 11.127, "positions_angstrom": {"C": [[6.71, 6.13, 6.3], [5.04, 10.24, 2.03], [2.57, 1.23, 9.0], [5.94, 3.13, 1.99], [9.97, 10.9, 5.17], [6.31, 9.12, 6.88], [8.93, 7.87, 4.97], [1.25, 8.72, 5.57], [0.13, 2.34, 3.96], [9.44, 5.51, 7.2], [7.2, 3.09, 8.13], [1.83, 0.52, 6.21], [8.22, 9.89, 2.46], [5.02, 1.0, 6.88], [3.46, 9.61, 7.93], [2.25, 8.97, 2.27], [4.02, 9.98, 4.98], [6.27, 8.22, 3.98], [2.61, 3.19, 2.27], [4.23, 4.28, 7.35], [10.98, 2.64, 1.0], [8.74, 4.7, 4.34], [2.27, 0.52, 0.8], [4.01, 7.15, 5.75], [8.7, 1.74, 3.16]], "H": [[0.41, 8.7, 10.42], [9.76, 4.77, 10.86], [2.4, 7.81, 9.8], [10.97, 6.07, 4.99], [1.88, 6.44, 4.3], [3.73, 5.71, 9.79], [3.89, 6.96, 3.04], [4.94, 6.75, 8.22], [2.08, 6.36, 1.49], [0.36, 7.06, 3.09], [4.38, 7.53, 1.17], [10.54, 2.13, 0.1], [8.11, 2.31, 0.59], [9.0, 10.73, 0.04], [5.98, 8.25, 9.56], [10.13, 8.9, 7.08], [10.02, 9.69, 9.08], [7.68, 6.48, 10.76], [3.83, 1.58, 4.43], [8.06, 9.31, 9.08], [0.07, 7.27, 8.5], [9.8, 7.16, 10.84], [6.51, 8.13, 0.83], [0.47, 5.28, 1.15], [7.36, 4.24, 10.65]], "N": [[10.83, 11.06, 1.9], [1.63, 11.02, 3.7], [8.4, 6.91, 2.17], [6.82, 10.95, 4.68], [2.56, 3.98, 5.01], [1.59, 5.88, 6.88], [6.38, 3.23, 5.41], [10.02, 3.28, 8.89], [9.38, 2.51, 6.2], [1.25, 3.24, 7.37], [7.92, 0.41, 7.35], [10.74, 0.84, 7.98], [5.86, 5.44, 3.73]], "Si": [[6.7, 4.43, 9.34], [0.58, 0.69, 4.78], [0.13, 5.93, 7.87], [4.26, 4.42, 9.25], [10.33, 9.04, 5.61], [1.39, 1.57, 7.59], [7.32, 1.93, 1.82], [3.89, 8.92, 1.23], [4.96, 6.89, 4.05], [10.39, 4.43, 1.04], [8.98, 3.63, 7.49], [10.42, 1.59, 2.41], [7.73, 6.18, 7.9], [7.46, 1.37, 8.81], [2.36, 9.52, 4.15], [9.61, 10.03, 1.23], [4.46, 8.86, 6.49], [6.76, 10.7, 1.34], [2.11, 7.0, 5.64], [2.51, 2.92, 9.94], [9.79, 1.65, 9.35], [3.14, 9.11, 9.81], [2.42, 4.29, 6.61], [5.76, 0.27, 10.26], [7.02, 8.42, 8.5], [6.87, 4.75, 4.98], [9.53, 6.05, 5.35], [1.39, 10.65, 2.05], [8.03, 8.18, 3.27], [4.15, 0.26, 8.39], [7.09, 7.9, 5.65], [0.15, 10.4, 8.78], [1.75, 9.89, 7.03], [4.19, 0.59, 1.09], [4.29, 2.61, 2.15], [1.76, 3.29, 3.8], [5.62, 2.89, 6.83], [7.09, 6.75, 0.97], [5.54, 9.92, 3.88], [0.56, 3.91, 8.87], [8.4, 0.03, 3.9], [8.68, 5.18, 2.53], [4.92, 6.01, 6.91], [1.89, 11.05, 10.2], [1.76, 2.37, 0.91], [9.45, 2.94, 4.5], [10.7, 8.13, 0.38], [1.19, 7.46, 1.92], [6.55, 10.98, 6.42], [6.38, 4.86, 2.17], [9.45, 0.83, 6.63], [3.67, 0.62, 5.55]]}}, "density": {"method": "It's an input.", "g_per_cm3": 2.37}, "pressure": {"method": "The static pressure at that density, in r²SCAN+rVV10 by our DFT code.", "known_error": "It was within 1.5 GPa of VASP's in 19 films. It depends on the quench, and isn't a prediction of a deposited film's stress.", "gpa": -3.3}, "thermal_conductivity": {"method": "Calculated by the harmonic theory of Allen and Feldman, in r²SCAN+rVV10 without spin, by our plane-wave PAW DFT code. That relaxed the cell's atoms again at its volume, to 0.003 eV/Å, and found its force constants by perturbation theory, at 500 eV and the k-point (¼, ¼, ¼). They were interpolated to 4×4×4 wavevectors. The long-ranged forces of the Born charges are left out in this cell, where the filled and empty levels at that k-point, which may be a defect's, lie within 0.5 eV, and the levels there are smeared by 0.05 eV. A mode's diffusivity sums its couplings to the others by the heat flux, and we gave that sum's delta function a Gaussian's standard deviation of 1.6 meV, which is four spacings of the lower half of the modes. The modes have Bose–Einstein statistics, and the structure is frozen at every temperature. Anharmonicity, the long free paths of sound waves, any electrons' heat and a film's interfaces are left out.", "known_error": "It failed its check, and can read far too low. For 17 films of silicon nitride, silicon and carbon at room temperature, it gave a median 0.7 of the measured value, and 0.4 to 1.0 for eight in ten. It told them apart no better than one constant does. Hydrogenated silicon came out at a third of the measured value, and a bulk diamond-like carbon at under a tenth. Three carbon films read 0.8 to 1.5 at room temperature, and 0.4 to 0.9 at 100 K.", "cautions": ["Some of these results are doubtful; see the notes after them."], "at_300_k_w_per_m_k": 0.798, "along_x_y_and_z_at_300_k_w_per_m_k": [1.01, 0.806, 0.576], "by_temperature_w_per_m_k": {"100 K": 0.363, "150 K": 0.536, "200 K": 0.655, "250 K": 0.739, "300 K": 0.798, "400 K": 0.873, "500 K": 0.916, "600 K": 0.942}, "notes_on_the_results": {"cautions": ["In this cell, halving or doubling the Gaussian changes the value at 100 K by 16%."]}}, "run_times": ["r²SCAN+rVV10 relaxation, perturbation theory and Allen–Feldman sums in our DFT code (115 atoms): 594 s on 16 vCPUs (AMD EPYC)."]}